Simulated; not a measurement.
{"formula": "MgScRhO4", "space_group": "Imma", "property": "band gap under pressure", "method": {"name": "r²SCAN, from cells of slightly less and more volume with the shape and atoms relaxed, at 0 K", "program": "dft", "known_error": "In our tests of r²SCAN on nine mostly stiff crystals without moments, the gap's dE/d ln V was on average 1.0 eV from the measured one and its dE/dP 7 meV per GPa, though a soft crystal's error per GPa can be many times that."}, "notes": ["The remaining notes are on the crystal's structure and ground state.", "In our tests on compounds of Rh, Ir, Pd, Pt or Au with oxygen or a halogen, the gap in r²SCAN was typically 30 to 50% narrower than HSE06's, which may itself be too wide."], "structure": {"cell": {"a": 6.171, "b": 6.168, "c": 8.376}, "sites": [["Mg", "4e", 0, 0.25, 0.6334], ["Sc", "4c", 0.25, 0.25, 0.25], ["Rh", "4a", 0, 0, 0], ["O", "8h", 0, 0.0215, 0.2471], ["O", "8i", 0.2249, 0.25, 0.9969]], "relaxed_in": "r²SCAN", "starting_structure": "a calculated one from the Alexandria database"}, "values": {"gap_slope_with_pressure_meV_per_GPa": 9.9, "gap_slope_with_log_volume_eV": -1.62, "least_direct_gap_slope_with_log_volume_eV": -1.62, "hydrostatic_bulk_modulus_GPa": 163}, "ground_state": {"method": "r²SCAN", "program": "dft", "energy_above_hull_meV_per_atom": 9, "band_gap_eV": 1.38, "magnetic_order": "none"}, "notes_on_the_results": {"notes": ["With 2% less and more volume (steps of 0.02 in ln V), and the shape and atoms relaxed, the pressure changes by +3.37 and −3.17 GPa, which is a bulk modulus of 163 GPa. Each 1% of volume changes a by 0.23%, b by 0.17% and c by 0.60%.", "The r²SCAN gap changes by +33 meV when squeezed and by −32 meV when stretched, so dE/d ln V is −1.62 eV and dE/dP is 9.9 meV per GPa.", "The gap stays direct, so the least direct gap has nearly the same slope."]}, "run_times": {"this_property": ["r²SCAN relaxation in a fixed cell, 8 runs (14 atoms, 6×6×6 k-mesh): from 8 s (1 step) to 18 s (4 steps) on 16 vCPUs (AMD EPYC), summing to 84 s.", "r²SCAN single point with band energies, 3 runs (14 atoms, 4×4×4 k-mesh, bands at 55 k-points): 11 to 12 s each on 4 vCPUs (AMD EPYC), summing to 34 s.", "Together these used 25 vCPU-minutes."]}}